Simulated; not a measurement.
{"series": "H beside W on the In site of amorphous In₃GaZn₂O₈ in a stack of amorphous Al₂O₃ on amorphous In₃GaZn₂O₈, by its depth at interface 1, amorphous In₃GaZn₂O₈ under amorphous Al₂O₃", "what_changes": "its depth, and with it the local bonds and strain, which differ from site to site", "about": "These values are gathered from the members' own records, and the series may have further members that aren't given here. A pair of members is compared in the methods that have both. The methods disagree on it if two put it in opposite orders, each by more than any stated margin, and it's otherwise too close to tell if one is within that margin. Signs are counted likewise. A percentage is null where the mean size is within the margin. Agreement between methods doesn't show that they're right.", "quantities": [{"quantity": "the binding energy against the free atoms or radicals, in eV, with the Fermi level at mid-gap in amorphous In₃GaZn₂O₈", "methods_and_checks": ["Plane-wave PAW DFT, with waves that fade out about a cutoff of 510 eV and end at 561, the one k-point (¼, ¼, ¼) and 0.01 eV of Gaussian smearing. The meta-GGA r²SCAN and the screened hybrid HSE06 each relaxed all the atoms, at a fixed lattice. The learned potential PET-MAD proposed the forms. Each defect is in its lowest held charge, and a group such as OH is whole unless a note says otherwise. A layer's band edges are calculated apart, in the same functional on a k-mesh, and lined up by the potential at its inner atoms. They are the bulk material's, and lack a thin layer's confinement, though a monolayer's are those of the lone sheet. A crystal's have r²SCAN's shift from spin–orbit coupling, which nothing else has, and a glass's lie in the tails of its bands. Against 10 measured activation energies of H₂'s reaction with dangling bonds and of the H's loss, with zero-point terms, HSE06 was 0.35 eV off on average (16% of their size). That missed our marks, but beat predicting no change between like cases. The others' mean misses were: HISS 0.36 eV (17%), r²SCAN 0.39 eV (18%). At the Si and Ge of a channel, its barriers counted from H₂ in the gas were on average 0.33 eV too low (21%), and its energies to free an H atom 0.48 eV too high (18%). Some of the measured barriers count from H₂ dissolved in the oxide, which could move that first error by 0.1 eV (6%) either way. Those are all in Si, SiGe, SiC or SiO₂, and no other material's, passivant's or step's energy was checked. r²SCAN's anharmonic X–H stretches were on average 2.6% from 12 measured ones, some of them on free surfaces. That failed our check, as it did no better between like cases than predicting no change. Against 10 measured levels of dangling bonds at Si and SiC under SiO₂, HSE06 was 0.58 eV off on average (28% of the gap). That failed our check, as it did no better between like cases than predicting no change. On Si its +1/0 levels were on average 0.31 eV too low (28%), and its 0/−1 levels 0.13 eV too high (12%). On SiC those of a C adatom over a second-layer C, which may not be the measured centre, were 2.01 eV too high (62%). Against 46 measured levels of main-group defects in bulk crystals, placed in the middle of such stacks' channels, HSE06 gave a value for 43, and was 0.13 eV off on average (7% of the gap). That missed our marks, but beat predicting no change between like cases. Against 24 measured levels of transition metals placed likewise, HSE06 was 0.18 eV off on average (13% of the gap). That passed our check. Against 9 measured levels in insulators, which are less surely assigned, HSE06 gave a value for 7, and was 0.54 eV off on average (8% of the insulator's calculated gap), mostly too low. That missed our marks, but beat predicting no change between like cases. Against 36 measured valence offsets at insulators, HSE06 was 0.73 eV off on average (36% of their size), mostly too low. That missed our marks, but beat predicting no change between like cases. HSE06's isotropic hyperfine couplings were a median of 22% from 9 measured ones. That missed our marks, but beat predicting no change between like cases."], "members": [{"member": "at a depth of 0.3 Å (In14, which was bonded to five O)", "note": "At mid-gap HSE06 has the charge +3 when bare, and +4 with the passivant.", "HSE06": 3.06, "HISS": 3.2, "r²SCAN": 2.73}, {"member": "at a depth of 2.5 Å (In3, which was bonded to five O)", "note": "At mid-gap HSE06 has the charge +3 when bare, and +4 with the passivant. With the passivant: In HSE06 these atoms have left their sites in the clean stack, by up to 2.0 Å: in charge +4, In6; in charge +2 and +1, O74 and O104. The energies and levels of such a charge include that rearrangement. With the passivant: In HSE06's charge +4 the stack has rebonded well beyond the defect, and an atom over 5 Å away has moved by over 1 Å. Its energy and levels include that rearrangement."}, {"member": "at a depth of 6.5 Å (In29, which was bonded to six O)", "note": "At mid-gap HSE06 has the charge +3 when bare, and +4 with the passivant. With the passivant: In charge +4 the atoms ended in different forms in HSE06 and r²SCAN, so part of their difference is one of structure.", "HSE06": 3.43, "HISS": 3.53, "r²SCAN": 3.1}]}, {"quantity": "the energy that passivation takes up, in eV, with atoms exchanged with their elements and the Fermi level at mid-gap in amorphous In₃GaZn₂O₈", "methods_and_checks": ["Plane-wave PAW DFT, with waves that fade out about a cutoff of 510 eV and end at 561, the one k-point (¼, ¼, ¼) and 0.01 eV of Gaussian smearing. The meta-GGA r²SCAN and the screened hybrid HSE06 each relaxed all the atoms, at a fixed lattice. The learned potential PET-MAD proposed the forms. Each defect is in its lowest held charge, and a group such as OH is whole unless a note says otherwise. A layer's band edges are calculated apart, in the same functional on a k-mesh, and lined up by the potential at its inner atoms. They are the bulk material's, and lack a thin layer's confinement, though a monolayer's are those of the lone sheet. A crystal's have r²SCAN's shift from spin–orbit coupling, which nothing else has, and a glass's lie in the tails of its bands. Against 10 measured activation energies of H₂'s reaction with dangling bonds and of the H's loss, with zero-point terms, HSE06 was 0.35 eV off on average (16% of their size). That missed our marks, but beat predicting no change between like cases. The others' mean misses were: HISS 0.36 eV (17%), r²SCAN 0.39 eV (18%). At the Si and Ge of a channel, its barriers counted from H₂ in the gas were on average 0.33 eV too low (21%), and its energies to free an H atom 0.48 eV too high (18%). Some of the measured barriers count from H₂ dissolved in the oxide, which could move that first error by 0.1 eV (6%) either way. Those are all in Si, SiGe, SiC or SiO₂, and no other material's, passivant's or step's energy was checked. r²SCAN's anharmonic X–H stretches were on average 2.6% from 12 measured ones, some of them on free surfaces. That failed our check, as it did no better between like cases than predicting no change. Against 10 measured levels of dangling bonds at Si and SiC under SiO₂, HSE06 was 0.58 eV off on average (28% of the gap). That failed our check, as it did no better between like cases than predicting no change. On Si its +1/0 levels were on average 0.31 eV too low (28%), and its 0/−1 levels 0.13 eV too high (12%). On SiC those of a C adatom over a second-layer C, which may not be the measured centre, were 2.01 eV too high (62%). Against 46 measured levels of main-group defects in bulk crystals, placed in the middle of such stacks' channels, HSE06 gave a value for 43, and was 0.13 eV off on average (7% of the gap). That missed our marks, but beat predicting no change between like cases. Against 24 measured levels of transition metals placed likewise, HSE06 was 0.18 eV off on average (13% of the gap). That passed our check. Against 9 measured levels in insulators, which are less surely assigned, HSE06 gave a value for 7, and was 0.54 eV off on average (8% of the insulator's calculated gap), mostly too low. That missed our marks, but beat predicting no change between like cases. Against 36 measured valence offsets at insulators, HSE06 was 0.73 eV off on average (36% of their size), mostly too low. That missed our marks, but beat predicting no change between like cases. HSE06's isotropic hyperfine couplings were a median of 22% from 9 measured ones. That missed our marks, but beat predicting no change between like cases."], "members": [{"member": "at a depth of 0.3 Å (In14, which was bonded to five O)", "note": "At mid-gap HSE06 has the charge +3 when bare, and +4 with the passivant.", "HSE06": -0.79, "HISS": -0.94, "r²SCAN": -0.39}, {"member": "at a depth of 2.5 Å (In3, which was bonded to five O)", "note": "At mid-gap HSE06 has the charge +3 when bare, and +4 with the passivant. With the passivant: In HSE06 these atoms have left their sites in the clean stack, by up to 2.0 Å: in charge +4, In6; in charge +2 and +1, O74 and O104. The energies and levels of such a charge include that rearrangement. With the passivant: In HSE06's charge +4 the stack has rebonded well beyond the defect, and an atom over 5 Å away has moved by over 1 Å. Its energy and levels include that rearrangement."}, {"member": "at a depth of 6.5 Å (In29, which was bonded to six O)", "note": "At mid-gap HSE06 has the charge +3 when bare, and +4 with the passivant. With the passivant: In charge +4 the atoms ended in different forms in HSE06 and r²SCAN, so part of their difference is one of structure.", "HSE06": -1.17, "HISS": -1.27}]}, {"quantity": "the level +4/+3 with the passivant, in eV over the valence edge of amorphous In₃GaZn₂O₈", "methods_and_checks": ["Plane-wave PAW DFT, with waves that fade out about a cutoff of 510 eV and end at 561, the one k-point (¼, ¼, ¼) and 0.01 eV of Gaussian smearing. The meta-GGA r²SCAN and the screened hybrid HSE06 each relaxed all the atoms, at a fixed lattice. The learned potential PET-MAD proposed the forms. Each defect is in its lowest held charge, and a group such as OH is whole unless a note says otherwise. A layer's band edges are calculated apart, in the same functional on a k-mesh, and lined up by the potential at its inner atoms. They are the bulk material's, and lack a thin layer's confinement, though a monolayer's are those of the lone sheet. A crystal's have r²SCAN's shift from spin–orbit coupling, which nothing else has, and a glass's lie in the tails of its bands. Against 10 measured activation energies of H₂'s reaction with dangling bonds and of the H's loss, with zero-point terms, HSE06 was 0.35 eV off on average (16% of their size). That missed our marks, but beat predicting no change between like cases. The others' mean misses were: HISS 0.36 eV (17%), r²SCAN 0.39 eV (18%). At the Si and Ge of a channel, its barriers counted from H₂ in the gas were on average 0.33 eV too low (21%), and its energies to free an H atom 0.48 eV too high (18%). Some of the measured barriers count from H₂ dissolved in the oxide, which could move that first error by 0.1 eV (6%) either way. Those are all in Si, SiGe, SiC or SiO₂, and no other material's, passivant's or step's energy was checked. r²SCAN's anharmonic X–H stretches were on average 2.6% from 12 measured ones, some of them on free surfaces. That failed our check, as it did no better between like cases than predicting no change. Against 10 measured levels of dangling bonds at Si and SiC under SiO₂, HSE06 was 0.58 eV off on average (28% of the gap). That failed our check, as it did no better between like cases than predicting no change. On Si its +1/0 levels were on average 0.31 eV too low (28%), and its 0/−1 levels 0.13 eV too high (12%). On SiC those of a C adatom over a second-layer C, which may not be the measured centre, were 2.01 eV too high (62%). Against 46 measured levels of main-group defects in bulk crystals, placed in the middle of such stacks' channels, HSE06 gave a value for 43, and was 0.13 eV off on average (7% of the gap). That missed our marks, but beat predicting no change between like cases. Against 24 measured levels of transition metals placed likewise, HSE06 was 0.18 eV off on average (13% of the gap). That passed our check. Against 9 measured levels in insulators, which are less surely assigned, HSE06 gave a value for 7, and was 0.54 eV off on average (8% of the insulator's calculated gap), mostly too low. That missed our marks, but beat predicting no change between like cases. Against 36 measured valence offsets at insulators, HSE06 was 0.73 eV off on average (36% of their size), mostly too low. That missed our marks, but beat predicting no change between like cases. HSE06's isotropic hyperfine couplings were a median of 22% from 9 measured ones. That missed our marks, but beat predicting no change between like cases."], "members": [{"member": "at a depth of 0.3 Å (In14, which was bonded to five O)", "note": "In HSE06 these two charges are never the lowest together.", "HSE06": 2.44, "HISS": 2.8, "TASK": 1.88, "r²SCAN": 1.72}, {"member": "at a depth of 2.5 Å (In3, which was bonded to five O)", "note": "In HSE06 these two charges are never the lowest together. With the passivant: In HSE06 these atoms have left their sites in the clean stack, by up to 2.0 Å: in charge +4, In6; in charge +2 and +1, O74 and O104. The energies and levels of such a charge include that rearrangement. With the passivant: In HSE06's charge +4 the stack has rebonded well beyond the defect, and an atom over 5 Å away has moved by over 1 Å. Its energy and levels include that rearrangement."}, {"member": "at a depth of 6.5 Å (In29, which was bonded to six O)", "note": "With the passivant: In charge +4 the atoms ended in different forms in HSE06 and r²SCAN, so part of their difference is one of structure.", "HSE06": 1.95, "HISS": 2.2, "TASK": 1.32}]}, {"quantity": "the level +4/+2 with the passivant, in eV over the valence edge of amorphous In₃GaZn₂O₈", "methods_and_checks": ["Plane-wave PAW DFT, with waves that fade out about a cutoff of 510 eV and end at 561, the one k-point (¼, ¼, ¼) and 0.01 eV of Gaussian smearing. The meta-GGA r²SCAN and the screened hybrid HSE06 each relaxed all the atoms, at a fixed lattice. The learned potential PET-MAD proposed the forms. Each defect is in its lowest held charge, and a group such as OH is whole unless a note says otherwise. A layer's band edges are calculated apart, in the same functional on a k-mesh, and lined up by the potential at its inner atoms. They are the bulk material's, and lack a thin layer's confinement, though a monolayer's are those of the lone sheet. A crystal's have r²SCAN's shift from spin–orbit coupling, which nothing else has, and a glass's lie in the tails of its bands. Against 10 measured activation energies of H₂'s reaction with dangling bonds and of the H's loss, with zero-point terms, HSE06 was 0.35 eV off on average (16% of their size). That missed our marks, but beat predicting no change between like cases. The others' mean misses were: HISS 0.36 eV (17%), r²SCAN 0.39 eV (18%). At the Si and Ge of a channel, its barriers counted from H₂ in the gas were on average 0.33 eV too low (21%), and its energies to free an H atom 0.48 eV too high (18%). Some of the measured barriers count from H₂ dissolved in the oxide, which could move that first error by 0.1 eV (6%) either way. Those are all in Si, SiGe, SiC or SiO₂, and no other material's, passivant's or step's energy was checked. r²SCAN's anharmonic X–H stretches were on average 2.6% from 12 measured ones, some of them on free surfaces. That failed our check, as it did no better between like cases than predicting no change. Against 10 measured levels of dangling bonds at Si and SiC under SiO₂, HSE06 was 0.58 eV off on average (28% of the gap). That failed our check, as it did no better between like cases than predicting no change. On Si its +1/0 levels were on average 0.31 eV too low (28%), and its 0/−1 levels 0.13 eV too high (12%). On SiC those of a C adatom over a second-layer C, which may not be the measured centre, were 2.01 eV too high (62%). Against 46 measured levels of main-group defects in bulk crystals, placed in the middle of such stacks' channels, HSE06 gave a value for 43, and was 0.13 eV off on average (7% of the gap). That missed our marks, but beat predicting no change between like cases. Against 24 measured levels of transition metals placed likewise, HSE06 was 0.18 eV off on average (13% of the gap). That passed our check. Against 9 measured levels in insulators, which are less surely assigned, HSE06 gave a value for 7, and was 0.54 eV off on average (8% of the insulator's calculated gap), mostly too low. That missed our marks, but beat predicting no change between like cases. Against 36 measured valence offsets at insulators, HSE06 was 0.73 eV off on average (36% of their size), mostly too low. That missed our marks, but beat predicting no change between like cases. HSE06's isotropic hyperfine couplings were a median of 22% from 9 measured ones. That missed our marks, but beat predicting no change between like cases."], "members": [{"member": "at a depth of 0.3 Å (In14, which was bonded to five O)", "HSE06": 2.32, "HISS": 2.89, "TASK": 1.38, "r²SCAN": 1.45}, {"member": "at a depth of 2.5 Å (In3, which was bonded to five O)", "note": "With the passivant: In HSE06 these atoms have left their sites in the clean stack, by up to 2.0 Å: in charge +4, In6; in charge +2 and +1, O74 and O104. The energies and levels of such a charge include that rearrangement. With the passivant: In HSE06's charge +4 the stack has rebonded well beyond the defect, and an atom over 5 Å away has moved by over 1 Å. Its energy and levels include that rearrangement.", "TASK": 2.0}]}, {"quantity": "the level +3/+2 with the passivant, in eV over the valence edge of amorphous In₃GaZn₂O₈", "methods_and_checks": ["Plane-wave PAW DFT, with waves that fade out about a cutoff of 510 eV and end at 561, the one k-point (¼, ¼, ¼) and 0.01 eV of Gaussian smearing. The meta-GGA r²SCAN and the screened hybrid HSE06 each relaxed all the atoms, at a fixed lattice. The learned potential PET-MAD proposed the forms. Each defect is in its lowest held charge, and a group such as OH is whole unless a note says otherwise. A layer's band edges are calculated apart, in the same functional on a k-mesh, and lined up by the potential at its inner atoms. They are the bulk material's, and lack a thin layer's confinement, though a monolayer's are those of the lone sheet. A crystal's have r²SCAN's shift from spin–orbit coupling, which nothing else has, and a glass's lie in the tails of its bands. Against 10 measured activation energies of H₂'s reaction with dangling bonds and of the H's loss, with zero-point terms, HSE06 was 0.35 eV off on average (16% of their size). That missed our marks, but beat predicting no change between like cases. The others' mean misses were: HISS 0.36 eV (17%), r²SCAN 0.39 eV (18%). At the Si and Ge of a channel, its barriers counted from H₂ in the gas were on average 0.33 eV too low (21%), and its energies to free an H atom 0.48 eV too high (18%). Some of the measured barriers count from H₂ dissolved in the oxide, which could move that first error by 0.1 eV (6%) either way. Those are all in Si, SiGe, SiC or SiO₂, and no other material's, passivant's or step's energy was checked. r²SCAN's anharmonic X–H stretches were on average 2.6% from 12 measured ones, some of them on free surfaces. That failed our check, as it did no better between like cases than predicting no change. Against 10 measured levels of dangling bonds at Si and SiC under SiO₂, HSE06 was 0.58 eV off on average (28% of the gap). That failed our check, as it did no better between like cases than predicting no change. On Si its +1/0 levels were on average 0.31 eV too low (28%), and its 0/−1 levels 0.13 eV too high (12%). On SiC those of a C adatom over a second-layer C, which may not be the measured centre, were 2.01 eV too high (62%). Against 46 measured levels of main-group defects in bulk crystals, placed in the middle of such stacks' channels, HSE06 gave a value for 43, and was 0.13 eV off on average (7% of the gap). That missed our marks, but beat predicting no change between like cases. Against 24 measured levels of transition metals placed likewise, HSE06 was 0.18 eV off on average (13% of the gap). That passed our check. Against 9 measured levels in insulators, which are less surely assigned, HSE06 gave a value for 7, and was 0.54 eV off on average (8% of the insulator's calculated gap), mostly too low. That missed our marks, but beat predicting no change between like cases. Against 36 measured valence offsets at insulators, HSE06 was 0.73 eV off on average (36% of their size), mostly too low. That missed our marks, but beat predicting no change between like cases. HSE06's isotropic hyperfine couplings were a median of 22% from 9 measured ones. That missed our marks, but beat predicting no change between like cases."], "members": [{"member": "at a depth of 0.3 Å (In14, which was bonded to five O)", "note": "In HSE06 these two charges are never the lowest together.", "HSE06": 2.2, "HISS": 2.99, "TASK": 0.87, "r²SCAN": 1.19}, {"member": "at a depth of 2.5 Å (In3, which was bonded to five O)", "note": "In HSE06 these two charges are never the lowest together. With the passivant: In HSE06 these atoms have left their sites in the clean stack, by up to 2.0 Å: in charge +4, In6; in charge +2 and +1, O74 and O104. The energies and levels of such a charge include that rearrangement. With the passivant: In HSE06's charge +4 the stack has rebonded well beyond the defect, and an atom over 5 Å away has moved by over 1 Å. Its energy and levels include that rearrangement.", "HSE06": 1.87, "HISS": 2.47, "TASK": 1.35, "r²SCAN": 0.99}], "agreement": {"margin": 0.05, "HISS against HSE06": {"on_each_member's_sign": {"agree": 2, "disagree": 0}, "on_each_pair's_order": {"agree": 1, "disagree": 0}, "mean_difference": 0.695, "mean_absolute_difference_as_percent_of_the_mean_size": 34.2, "mean_absolute_difference_in_changes_between_members_as_percent_of_their_mean_size": 57.6}, "TASK against HSE06": {"on_each_member's_sign": {"agree": 2, "disagree": 0}, "on_each_pair's_order": {"agree": 0, "disagree": 1}, "mean_difference": -0.925, "mean_absolute_difference_as_percent_of_the_mean_size": 45.5, "mean_absolute_difference_in_changes_between_members_as_percent_of_their_mean_size": 245.5}, "r²SCAN against HSE06": {"on_each_member's_sign": {"agree": 2, "disagree": 0}, "on_each_pair's_order": {"agree": 1, "disagree": 0}, "mean_difference": -0.945, "mean_absolute_difference_as_percent_of_the_mean_size": 46.4, "mean_absolute_difference_in_changes_between_members_as_percent_of_their_mean_size": 39.4}}}]}